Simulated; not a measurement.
{"formula": "NbI3", "space_group": "C2/c", "property": "effective masses", "method": {"name": "r²SCAN+rVV10 without spin–orbit coupling or phonons, as the bare bands' conductivity masses, averaged over each edge's carriers at 300 K", "program": "The DFT code and BoltzTraP2 26.3.1", "known_error": "We have no test on magnets or on bands as narrow as its electrons', whose masses depend strongly on the functional, and whose real carriers often hop as small polarons."}, "notes": ["A carrier's mass is the harmonic mean over directions.", "The distance to the next band is the least at one k-point, among the states within 0.1 eV of the edge.", "Spin–orbit coupling on its heavy atoms can change the masses markedly.", "The moments are held in their order, which a real crystal may have lost at 300 K. Another order, even of nearly the same energy, can halve or double a heavy mass.", "The remaining notes are on the crystal's structure and ground state.", "Without a U, the gap in r²SCAN+rVV10 of a compound with moments on an open d shell can be several times too narrow.", "r²SCAN+rVV10 can choose the wrong magnetic order, or give one to a crystal that really has none."], "caution": "Some of these results are doubtful; see the notes after them.", "values": {"electron_mass_mₑ": 9.1, "electron_masses_by_direction_mₑ": {"along b": 5.6, "along c": 8.0, "along a": 40}, "electron_density_of_states_mass_mₑ": 10, "effective_density_of_conduction_states_at_300_K_per_cm3": 8.3e+20, "distance_to_the_next_conduction_band_of_its_spin_eV": 0.0, "hole_mass_mₑ": 0.84, "hole_masses_by_direction_mₑ": {"along c": 0.32, "along b": 3.0, "along a": 11}, "hole_density_of_states_mass_mₑ": 2.8, "effective_density_of_valence_states_at_300_K_per_cm3": 1.1e+20, "distance_to_the_next_valence_band_of_its_spin_eV": 0.0}, "structure": {"cell": {"a": 12.505, "b": 7.192, "c": 6.467, "beta": 90.68}, "sites": [["Nb", "4a", 0, 0, 0], ["I", "4e", 0, 0.3251, 0.25], ["I", "8f", 0.1625, 0.162, 0.7477]], "relaxed_in": "r²SCAN+rVV10", "starting_structure": "a calculated one from the Materials Project"}, "ground_state": {"method": "r²SCAN+rVV10", "program": "dft", "energy_above_hull_meV_per_atom": 39, "magnetic_order": "antiferromagnetic"}, "notes_on_the_results": {"notes": ["Two bands of one spin meet at the conduction bottom.", "The gap of these bands, 0.34 eV, is well under HSE06's, 1.10, so their edges may be other states than the real ones, or have other shapes.", "The magnetic cell is twice as large as the crystal's primitive cell. That folds the bands, so the next band can be the same one, brought from another wavevector.", "The remaining notes are on the crystal's structure and ground state.", "The crystal's relaxation began in space group C2/m with 8 atoms in the primitive cell, and didn't keep that symmetry.", "Against the structure on which the magnetic orders were first compared, the lowest one's relaxation strains the crystal by up to 3.6%.", "The starting and relaxed structures are both distorted forms of one more symmetric crystal, but about different axes of it. The given structure, and any values by direction, are those of one domain of that distortion. A mixture of domains, or warmth, could average the distortion out."]}, "run_times": {"this_property": ["r²SCAN+rVV10 single point with band energies, 7 runs (16 atoms, 72 k-points, spin-polarised): from 34 s (bands at 1 k-point) to 2.7 min (bands at 320 k-points) on 16 vCPUs (AMD EPYC), summing to 11 min.", "BoltzTraP2, band interpolation and Boltzmann transport (16 atoms, 12 bands, 706 irreducible k-points): 25 s on 4 vCPUs (AMD EPYC).", "Together these used 3.0 vCPU-hours."]}}